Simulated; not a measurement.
{"molecule": "TiHCl3", "what": "How trichlorohydridotitanium ionises, takes up an electron and breaks into ions, in the gas", "formula": "HCl3Ti", "about": "Each species is calculated as one molecule in vacuum, in its lowest form found. Molecules are chosen to fill series, and some have never been made.", "series": ["The ions of MHCl3, in the gas", "The ions of TiCl3X, in the gas", "The ions of TiHX3, in the gas", "The ions of TiH₄₋ₙClₙ, in the gas", "The ions of TiHClₙ, in the gas", "Ions by the loss of H from MHCl3, in the gas", "Ions by the loss of X from TiCl3X, in the gas", "Ions by the loss of H from TiHX3, in the gas", "Ions by the loss of H from TiH₄₋ₙClₙ, in the gas", "Ions by the loss of H from TiHClₙ, in the gas", "Ions by the loss of Cl from MHCl3, in the gas", "Ions by the loss of Cl from TiCl3X, in the gas", "Ions by the loss of X from TiHX3, in the gas", "Ions by the loss of Cl from TiH₄₋ₙClₙ, in the gas", "Ions by the loss of Cl from TiHClₙ, in the gas"], "method": {"program": "PySCF 2.15.1, with density fitting. Our own code converges most of its orbitals, by direct minimisation, moves the atoms, and does some of its sums in a faster order.", "structures": "Relaxed in ωB97X-D3(BJ) and def2-TZVP (def2-SVP on C and H past 12 atoms), with core potentials beyond Kr, and with diffuse s and p functions for an anion. Differences of its forces gave the harmonic vibrations. Hirshfeld's charges and spins rest on spherical, spin-restricted Hartree–Fock atoms in their ground configurations, with fractional fillings.", "search": "A neutral's shapes, conformers and spins were searched with the learned potential OrbMol-v2, and then with DFT. Each ion was relaxed in its likely spins, first in def2-SVP, from the neutral's structure, from forms that the potential proposed and, with up to 8 atoms, from stretched and bent ones. It's the lowest form that any start reached, even if its bonds changed. Other isomers weren't searched for, and may lie lower.", "energies": "Differences of single points on those structures, with all electrons and scalar relativity (X2C), in x2c-TZVPPall with diffuse s, p and d functions (on H, x2c-TZVPall with a diffuse s). Each electronic state is the lowest found in ωB97X-D3(BJ), and the other methods start from it. Open shells are unrestricted, and so is a singlet where that was found to lower it. The main method is ωB97M-V, whose VV10 term is added after convergence, and B2GP-PLYP is a double hybrid. Each species has the spin that is lowest in ωB97M-V, unless all three other functionals put another lower. PBE0, and r²SCAN more so, tend to spread a hole or an extra electron too widely, which makes such ions too stable. An anion counts only if it holds its electron, in ωB97M-V and at its own structure, since the energy of one that doesn't depends on the basis.", "CCSD(T)": "On BHandHLYP's determinant of the same state, in x2c-QZVPPall with diffuse s to f functions (on H, x2c-TZVPPall with diffuse s and p). The empty orbitals are cut to the natural ones with fillings over about 10⁻⁴, and MP2 adds the rest. The valence is correlated, with the outer core of groups 1 to 12 and the filled d shell of groups 13 and 14. It isn't extrapolated to a complete basis.", "shared_terms": "Every method's value includes the same spin–orbit shift, from two-component X2C with Boettger's screening, in a split-valence basis, with 30% exact and 70% non-collinear Slater exchange, whose spin part is scaled where a transition metal's spin would otherwise change. In tests that scaling itself lowered a state by up to 0.14 eV (2% of an ionisation energy), and which states had it isn't recorded. The shift can also miss much of a degenerate level's lowering, which matters most in small radicals of heavy metals. Adiabatic values and thresholds are for 0 K, with the same unscaled zero-point energies. Vertical ones have none. An affinity is positive where the anion lies below the neutral.", "neutrals_whose_search_was_refined_in_PBE0-D3(BJ)_in_dft": ["TiHCl3", "TiCl3", "TiHCl2"]}, "checks_against_measurements": ["On 24 measured vertical ionisation energies of transition metals' compounds (d⁰ and d¹⁰ halides and oxides, metallocenes and two carbonyls), ωB97M-V is off by a mean of 0.22 eV (2.3%), which passes the limit of 5% that was set beforehand, as do its trends. It had no case like this one, so this counts as unchecked.", "On 23 measured adiabatic ionisation energies of transition metals' compounds (small oxides, carbonyls, Cp compounds and three monofluorides), ωB97M-V is off by a mean of 0.22 eV (2.9%), which passes the limit of 5% that was set beforehand, as do its trends. It had no case like this one, so this counts as unchecked.", "On 36 measured adiabatic electron affinities of transition metals' compounds (mostly oxides and carbonyls, with only two halides), ωB97M-V is off by a mean of 0.20 eV (9.8%), which passes the limit of 12% that was set beforehand, as do its trends. It had no case like this one, so this counts as unchecked.", "On 14 measured vertical detachment energies (two thirds of them of metal halides' closed-shell anions), ωB97M-V is off by a mean of 0.13 eV (2.7%), but that is too few to judge. It gave no value for 1 more. Its mean signed error is -2.0%, and its largest is 0.22 eV. Its differences between related molecules are 17% off, and 5 of the 5 that are clearly not zero have the right sign. The other methods' mean errors are PBE0-D3(BJ) 11.1% on 14, r²SCAN-D4 15.0% on 14, B2GP-PLYP-D3(BJ) 5.4% on 14, CCSD(T) 1.2% on 14.", "On 16 measured thresholds of dissociative ionisation (of halomethanes, three hydrides and three carbonyls), ωB97M-V is off by a mean of 0.25 eV (2.1%), which passes the limit of 3% that was set beforehand, as do its trends. It had no case like this one, so this counts as unchecked.", "Vertical affinities and the other thresholds have no check of their own."], "check_of_the_search": "120 of these molecules, of up to 25 atoms, were drawn at random and calculated again from other starts, with twice the search. Of 63 main-group ones, 59 kept their ionisation energies and adiabatic affinity within 0.05 eV (about 0.5% of an ionisation energy), and in 1 a value changed by over 0.2 eV or only one search found the ion. Of 57 with a transition metal, 54 kept their ionisation energies and adiabatic affinity within 0.05 eV (about 0.5% of an ionisation energy), and in none a value changed by over 0.2 eV or only one search found the ion.", "check_in_a_second_code": "Psi4 1.11 repeated ωB97M-V's single points for 56 small molecules drawn at random, from its own first guess and with no search for the electronic state. Of 99 adiabatic ionisation energies and affinities, 88 agree within 0.02 eV (about 0.2% of an ionisation energy, or 1% of an affinity), and 9 differ by over 0.1 eV. In 8 of those Psi4's total energies are the higher, as they would be if it stopped in a higher state. The median difference is 0.3 meV. ", "doubts": ["Some of these results are doubtful; see the notes after them."], "ionisation": {"vertical_ionisation_energy": {"eV": {"ωB97M-V": 11.96, "PBE0-D3(BJ)": 11.58, "r²SCAN-D4": 11.38, "B2GP-PLYP-D3(BJ)": 11.85, "CCSD(T)": 11.98}, "agreement": "They agree on its sign, and span 0.60 eV (5% of ωB97M-V's).", "of_which_eV": {"spin–orbit": 0.0}}, "adiabatic_ionisation_energy": {"the_ion_is": "rearranged", "eV": {"ωB97M-V": 8.94, "PBE0-D3(BJ)": 8.97, "r²SCAN-D4": 9.29, "B2GP-PLYP-D3(BJ)": 9.19, "CCSD(T)": 9.28}, "agreement": "They agree on its sign, and span 0.35 eV (4% of ωB97M-V's).", "of_which_eV": {"zero-point": 0.02, "spin–orbit": 0.0}}, "the_ion's_relaxation_from_the_neutral's_structure_in_ωB97M-V_eV": -3.05, "the_orbital_that_is_emptied_in_ωB97M-V": {"percent_on": {"Cl 3p": 100}, "rms_radius_Å": 2.4, "without_that_electron_it_is_a": "doublet"}, "notes": ["TiHCl3⁺ has 1 stretched or broken Ti–H bond (2.97 Å) and 1 new Cl–H contact at a bonding distance (1.29 Å).", "A spectrum is unlikely to show the adiabatic value, since that form is so unlike the neutral, and a barrier may lie between them.", "In the search's def2-SVP, the lowest form with the neutral's bonds is a doublet 2.3 eV higher, which may not be a minimum."]}, "attachment": {"vertical_electron_affinity": {"eV": {"ωB97M-V": 2.13, "PBE0-D3(BJ)": 2.0, "r²SCAN-D4": 1.68, "B2GP-PLYP-D3(BJ)": 1.84, "CCSD(T)": 1.91}, "agreement": "They agree on its sign, and span 0.45 eV (21% of ωB97M-V's).", "of_which_eV": {"spin–orbit": 0.0}}, "adiabatic_electron_affinity": {"eV": {"ωB97M-V": 2.7, "PBE0-D3(BJ)": 2.51, "r²SCAN-D4": 2.2, "B2GP-PLYP-D3(BJ)": 2.37, "CCSD(T)": 2.4}, "agreement": "They agree on its sign, and span 0.50 eV (19% of ωB97M-V's).", "of_which_eV": {"zero-point": 0.05, "spin–orbit": 0.0}}, "anion's_vertical_detachment_energy": {"eV": {"ωB97M-V": 3.14, "PBE0-D3(BJ)": 2.94, "r²SCAN-D4": 2.54, "B2GP-PLYP-D3(BJ)": 2.78, "CCSD(T)": 2.84}, "agreement": "They agree on its sign, and span 0.60 eV (19% of ωB97M-V's).", "of_which_eV": {"spin–orbit": 0.0}}, "the_ion's_relaxation_from_the_neutral's_structure_in_ωB97M-V_eV": -0.52, "the_extra_electron's_orbital_in_the_relaxed_anion_in_ωB97M-V": {"percent_on": {"Ti 3d": 80, "Cl 3p": 12, "beyond the free atoms' filled and partly filled shells": 8}, "rms_radius_Å": 1.2, "without_that_electron_it_is_a": "singlet"}}, "breaking": {"a_threshold_is": "The least energy that an electron has to bring, for two parts at rest in their lowest forms. An ion can appear later than that, since no barrier or rate of breaking is calculated, and attachment happens only at the molecule's resonances, which aren't calculated either. A negative threshold means that the step gives out energy. To break a bond into neutrals or an ion pair, an electron usually has to excite the molecule first, which can take several eV more than the energy given. Only the breaks that are listed were calculated, and another, such as one within a ligand or the loss of H2 or HX, may need less.", "breaks": [{"parts": [{"species": "TiCl3", "name": "titanium trichloride", "spins": {"TiCl3": "doublet", "TiCl3⁺": "singlet", "TiCl3⁻": "triplet"}, "in_ωB97M-V_eV": {"adiabatic ionisation energy": 9.18, "adiabatic electron affinity": 2.18}}, {"species": "H", "name": "hydrogen atom", "spins": {"H": "doublet", "H⁺": "singlet", "H⁻": "singlet"}, "in_ωB97M-V_eV": {"adiabatic ionisation energy": 13.45, "adiabatic electron affinity": 0.76}}], "thresholds": [{"bond dissociation energy at 0 K": "TiHCl3 → TiCl3 + H", "eV": {"ωB97M-V": 2.02, "PBE0-D3(BJ)": 1.99, "r²SCAN-D4": 2.26, "B2GP-PLYP-D3(BJ)": 2.16, "CCSD(T)": 2.26}, "agreement": "They agree on its sign, and span 0.27 eV (13% of ωB97M-V's).", "of_which_eV": {"zero-point": -0.19, "spin–orbit": 0.0}}, {"dissociative ionisation": "e⁻ + TiHCl3 → TiCl3⁺ + H + 2 e⁻", "eV": {"ωB97M-V": 11.19, "PBE0-D3(BJ)": 10.97, "r²SCAN-D4": 10.93, "B2GP-PLYP-D3(BJ)": 10.92, "CCSD(T)": 11.11}, "agreement": "They agree on its sign, and span 0.27 eV (2% of ωB97M-V's).", "of_which_eV": {"zero-point": -0.17, "spin–orbit": 0.0}, "dissociation_energy_of_TiHCl3⁺_into_these_in_ωB97M-V_eV": 2.25}, {"dissociative ionisation": "e⁻ + TiHCl3 → TiCl3 + H⁺ + 2 e⁻", "eV": {"ωB97M-V": 15.47, "PBE0-D3(BJ)": 15.63, "r²SCAN-D4": 15.87, "B2GP-PLYP-D3(BJ)": 15.73, "CCSD(T)": 15.86}, "agreement": "They agree on its sign, and span 0.40 eV (3% of ωB97M-V's).", "of_which_eV": {"zero-point": -0.19, "spin–orbit": 0.0}, "dissociation_energy_of_TiHCl3⁺_into_these_in_ωB97M-V_eV": 6.53}, {"dissociative attachment": "e⁻ + TiHCl3 → TiCl3⁻ + H", "eV": {"ωB97M-V": -0.16, "PBE0-D3(BJ)": -0.04, "r²SCAN-D4": 0.43, "B2GP-PLYP-D3(BJ)": 0.16, "CCSD(T)": 0.3}, "agreement": "They disagree on its sign, and span 0.59 eV (369% of ωB97M-V's).", "of_which_eV": {"zero-point": -0.21, "spin–orbit": 0.0}, "dissociation_energy_of_TiHCl3⁻_into_these_in_ωB97M-V_eV": 2.54}, {"dissociative attachment": "e⁻ + TiHCl3 → TiCl3 + H⁻", "eV": {"ωB97M-V": 1.25, "PBE0-D3(BJ)": 1.41, "r²SCAN-D4": 1.59, "B2GP-PLYP-D3(BJ)": 1.65, "CCSD(T)": 1.54}, "agreement": "They agree on its sign, and span 0.40 eV (32% of ωB97M-V's).", "of_which_eV": {"zero-point": -0.19, "spin–orbit": 0.0}, "dissociation_energy_of_TiHCl3⁻_into_these_in_ωB97M-V_eV": 3.96}, {"ion pair": "e⁻ + TiHCl3 → TiCl3⁺ + H⁻ + e⁻", "eV": {"ωB97M-V": 10.43, "PBE0-D3(BJ)": 10.38, "r²SCAN-D4": 10.25, "B2GP-PLYP-D3(BJ)": 10.41, "CCSD(T)": 10.39}, "agreement": "They agree on its sign, and span 0.18 eV (2% of ωB97M-V's).", "of_which_eV": {"zero-point": -0.17, "spin–orbit": 0.0}}]}, {"parts": [{"species": "TiHCl2", "name": "dichlorohydridotitanium", "spins": {"TiHCl2": "doublet", "TiHCl2⁺": "singlet", "TiHCl2⁻": "triplet"}, "in_ωB97M-V_eV": {"adiabatic ionisation energy": 8.83, "adiabatic electron affinity": 1.9}}, {"species": "Cl", "name": "chlorine atom", "spins": {"Cl": "doublet", "Cl⁺": "triplet", "Cl⁻": "singlet"}, "in_ωB97M-V_eV": {"adiabatic ionisation energy": 12.99, "adiabatic electron affinity": 3.59}}], "thresholds": [{"bond dissociation energy at 0 K": "TiHCl3 → TiHCl2 + Cl", "eV": {"ωB97M-V": 3.99, "PBE0-D3(BJ)": 4.12, "r²SCAN-D4": 4.46, "B2GP-PLYP-D3(BJ)": 4.28, "CCSD(T)": 4.31}, "agreement": "They agree on its sign, and span 0.47 eV (12% of ωB97M-V's).", "of_which_eV": {"zero-point": -0.09, "spin–orbit": -0.04}}, {"dissociative ionisation": "e⁻ + TiHCl3 → TiHCl2⁺ + Cl + 2 e⁻", "eV": {"ωB97M-V": 12.82, "PBE0-D3(BJ)": 12.81, "r²SCAN-D4": 12.89, "B2GP-PLYP-D3(BJ)": 12.85, "CCSD(T)": 12.87}, "agreement": "They agree on its sign, and span 0.08 eV (1% of ωB97M-V's).", "of_which_eV": {"zero-point": -0.04, "spin–orbit": -0.04}, "dissociation_energy_of_TiHCl3⁺_into_these_in_ωB97M-V_eV": 3.88}, {"dissociative ionisation": "e⁻ + TiHCl3 → TiHCl2 + Cl⁺ + 2 e⁻", "eV": {"ωB97M-V": 16.98, "PBE0-D3(BJ)": 17.1, "r²SCAN-D4": 17.49, "B2GP-PLYP-D3(BJ)": 17.17, "CCSD(T)": 17.21}, "agreement": "They agree on its sign, and span 0.51 eV (3% of ωB97M-V's).", "of_which_eV": {"zero-point": -0.09, "spin–orbit": -0.01}, "dissociation_energy_of_TiHCl3⁺_into_these_in_ωB97M-V_eV": 8.04}, {"dissociative attachment": "e⁻ + TiHCl3 → TiHCl2⁻ + Cl", "eV": {"ωB97M-V": 2.1, "PBE0-D3(BJ)": 2.31, "r²SCAN-D4": 2.76, "B2GP-PLYP-D3(BJ)": 2.54, "CCSD(T)": 2.59}, "agreement": "They agree on its sign, and span 0.66 eV (31% of ωB97M-V's).", "of_which_eV": {"zero-point": -0.11, "spin–orbit": -0.04}, "dissociation_energy_of_TiHCl3⁻_into_these_in_ωB97M-V_eV": 4.8}, {"dissociative attachment": "e⁻ + TiHCl3 → TiHCl2 + Cl⁻", "eV": {"ωB97M-V": 0.41, "PBE0-D3(BJ)": 0.6, "r²SCAN-D4": 0.89, "B2GP-PLYP-D3(BJ)": 0.77, "CCSD(T)": 0.79}, "agreement": "They agree on its sign, and span 0.48 eV (117% of ωB97M-V's).", "of_which_eV": {"zero-point": -0.09, "spin–orbit": 0.0}, "dissociation_energy_of_TiHCl3⁻_into_these_in_ωB97M-V_eV": 3.11}, {"ion pair": "e⁻ + TiHCl3 → TiHCl2⁺ + Cl⁻ + e⁻", "eV": {"ωB97M-V": 9.23, "PBE0-D3(BJ)": 9.29, "r²SCAN-D4": 9.32, "B2GP-PLYP-D3(BJ)": 9.34, "CCSD(T)": 9.35}, "agreement": "They agree on its sign, and span 0.12 eV (1% of ωB97M-V's).", "of_which_eV": {"zero-point": -0.04, "spin–orbit": 0.0}}]}], "notes": ["In ωB97M-V the lowest dissociative ionisation here is e⁻ + TiHCl3 → TiCl3⁺ + H + 2 e⁻, at 11.19 eV. It's the lowest in the other methods too.", "In ωB97M-V the lowest dissociative attachment here is e⁻ + TiHCl3 → TiCl3⁻ + H, at -0.16 eV. It's the lowest in the other methods too."]}, "structures": [{"species": "TiHCl3", "spin": "singlet", "in_ωB97X-D3(BJ)": {"parts": [{"part": "Ti", "count": 1, "Hirshfeld_charge_e": 0.44}, {"part": "H", "count": 1, "distances_Å": {"Ti–H": 1.648}, "Hirshfeld_charge_e": -0.09}, {"part": "Cl", "count": 3, "distances_Å": {"Ti–Cl": 2.16}, "Hirshfeld_charge_e": -0.12}], "angles_degrees": {"Cl–Ti–Cl": [115], "Cl–Ti–H": [103]}, "zero_point_energy_eV": 0.295, "harmonic_wavenumbers_cm⁻¹": "112 112 118 416 466 467 589 589 1895", "atoms_Å": "Ti 0.000 0.000 0.000; H 0.393 -1.598 0.089; Cl 0.157 0.404 -2.116; Cl 1.511 0.924 1.236; Cl -2.004 0.037 0.804"}}, {"species": "TiHCl3⁺", "spin": "doublet", "⟨S²⟩_in_ωB97M-V": 0.75, "starts_relaxed": {"by the learned potential": 22, "by DFT": 10}, "in_ωB97X-D3(BJ)": {"parts": [{"part": "Ti", "count": 1, "Hirshfeld_charge_e": 0.69, "Hirshfeld_spin": 0.99}, {"part": "H", "count": 1, "distances_Å": {"Ti–H": 2.969}, "Hirshfeld_charge_e": 0.21, "Hirshfeld_spin": 0.0}, {"part": "Cl", "count": 1, "distances_Å": {"Ti–Cl": 2.49}, "Hirshfeld_charge_e": 0.18, "Hirshfeld_spin": 0.02}, {"part": "Cl", "count": 2, "distances_Å": {"Ti–Cl": 2.143}, "Hirshfeld_charge_e": -0.05, "Hirshfeld_spin": 0.0}], "angles_degrees": {"Cl–Ti–Cl": [105, 111, 126], "Cl–Ti–H": [25, 83, 118]}, "zero_point_energy_eV": 0.315, "harmonic_wavenumbers_cm⁻¹": "64 72 79 124 277 478 519 572 2900", "atoms_Å": "Ti 0.000 0.000 0.000; H 1.420 -2.593 -0.275; Cl 1.218 -1.774 -1.254; Cl 0.741 -0.124 2.007; Cl -2.054 0.084 -0.575"}}, {"species": "TiHCl3⁻", "spin": "doublet", "⟨S²⟩_in_ωB97M-V": 0.75, "starts_relaxed": {"by the learned potential": 22, "by DFT": 9}, "in_ωB97X-D3(BJ)": {"parts": [{"part": "Ti", "count": 1, "Hirshfeld_charge_e": 0.2, "Hirshfeld_spin": 0.92}, {"part": "H", "count": 1, "distances_Å": {"Ti–H": 1.726}, "Hirshfeld_charge_e": -0.2, "Hirshfeld_spin": 0.0}, {"part": "Cl", "count": 1, "distances_Å": {"Ti–Cl": 2.284}, "Hirshfeld_charge_e": -0.32, "Hirshfeld_spin": 0.01}, {"part": "Cl", "count": 2, "distances_Å": {"Ti–Cl": 2.3}, "Hirshfeld_charge_e": -0.34, "Hirshfeld_spin": 0.03}], "angles_degrees": {"Cl–Ti–Cl": [107, 116, 117], "Cl–Ti–H": [101, 107, 108]}, "zero_point_energy_eV": 0.242, "harmonic_wavenumbers_cm⁻¹": "35 100 119 317 336 397 427 530 1642", "atoms_Å": "Ti 0.000 0.000 0.000; H 0.466 -1.599 -0.455; Cl -0.026 1.040 -2.033; Cl 1.556 0.734 1.527; Cl -2.023 -0.123 1.092"}}], "notes_on_the_results": {"doubts": ["ωB97M-V is 0.49 eV from CCSD(T) for e⁻ + TiHCl3 → TiHCl2⁻ + Cl (and over 0.35 eV for 3 more thresholds), so the main value is unsure.", "CCSD(T) is unsure, since its triples move it by 0.78 eV for e⁻ + TiHCl3 → TiHCl2⁻ + Cl (and over 0.6 eV for 3 more thresholds).", "The triplet of TiHCl2⁺ lies too close to its singlet to be sure of its spin."]}, "run_times": ["ωB97X-D3(BJ) relaxations of a neutral species, with its vibrations, and its single points in four functionals and with spin–orbit coupling, and its ions at that structure, its Hartree–Fock orbitals and its dipole in small fields, in PySCF, 5 runs (1 to 5 atoms): 6 to 705 s each on 4 vCPUs (AMD EPYC, Intel Xeon).", "CCSD(T) in a quadruple-zeta basis, in PySCF, 12 runs (4 to 5 atoms): 82 to 1,577 s each on 16 vCPUs (AMD EPYC, Intel Xeon).", "search over the ions' shapes, conformers and spins, with the learned potential OrbMol-v2, 3 runs (4 to 5 atoms): 21 to 29 s each on 4 vCPUs (AMD EPYC, Intel Xeon).", "ωB97X-D3(BJ) relaxations of a cation, with its vibrations, and its single points in four functionals and with spin–orbit coupling, in PySCF, 5 runs (1 to 5 atoms): 4 to 937 s each on 4 vCPUs (AMD EPYC).", "ωB97X-D3(BJ) relaxations of an anion, with its vibrations, and its single points in four functionals and with spin–orbit coupling, in PySCF, 5 runs (1 to 5 atoms): 4 to 838 s each on 4 vCPUs (AMD EPYC).", "CCSD(T) in a quadruple-zeta basis, in PySCF, 6 runs (1 atoms): 4 to 10 s each on 4 vCPUs (AMD EPYC).", "CCSD(T) in a quadruple-zeta basis, in PySCF, 6 runs (4 atoms): 36 to 511 s each on 8 vCPUs (AMD EPYC, Intel Xeon)."]}